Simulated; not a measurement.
{"material": "amorphous Lu₀.₇Y₀.₃O₁.₂₉N₀.₁₄ on GaN", "family": "amorphous insulators on GaN and silicon carbide", "design": {"channel": "GaN", "host": "Lu", "guest": "Y", "share": 0.3, "nitrogen": 0.1}, "what": "band alignment of amorphous Lu₀.₇Y₀.₃O₁.₂₉N₀.₁₄ on GaN(0001)", "method": "The line-up is the mean of 10 stacks in r²SCAN, and the insulator's edges are the median of 6 vibrating cells in dielectric-dependent PBE0. All were quenched with the learned potential PET-MAD. The channel's edges are HSE06's, with spin–orbit coupling. The code is our DFT code, but for the channel's lattice and spin–orbit shift and the permittivity, which are VASP's. The interfaces are abrupt, with no interlayer. A stack has a gap if r²SCAN gives it over 0.3 eV at its one k-point. The others are averaged in, and the barriers are unsound if they are the majority. The optical permittivity is from r²SCAN in VASP.", "check_against_measurements": {"summary": "Barriers for holes were compared with 18 photoemission values from three groups, mostly of simple oxides on GaN. A change of insulator within one group's values was 0.63 eV off, against 1.03 eV for predicting no change, but among the metal oxides alone it was hardly better than predicting no change. Barriers for electrons failed the same check (1.6 eV off, no better than no change), and oxynitrides, the interface's own dipole and the other properties are unchecked.", "properties": {"barrier for holes": {"bar": "missed, with an error in a change of 0.63 eV, where 0.5 was allowed and predicting no change gives 1.03", "least_change_taken_as_resolved": "0.65 eV"}}, "failed": {"barrier for electrons": "an error in a change of 1.63 eV, against a bar of 0.50 and 1.60 for predicting no change"}}, "known_limit": "Against 12 measured cases on GaN and SiC, ten of this method's conduction edges were within about 0.8 eV, as often high as low. MgO's was about 3 eV too low, and that of an oxide of Al and Ti 1.5 eV too high. So a change in the barrier for electrons between insulators was no better than predicting none.", "caveats": ["By our own rule, a cell is partly crystallised if its cations' strongest Bragg peak is over half a perfect crystal's. Glassy ones have 0.15 to 0.4 of it, and some lie between.", "The hybrid's gaps of these glasses can miss those of real films by about 2 eV either way. Silica's is 9.9 eV against a measured 8.9 (Afanas'ev and Stesmans, 2000), and MgO's barriers on GaN are 2.3 eV for holes and 0.1 for electrons, against a measured 1.2 and 2.8 (Supardan and colleagues, 2019)."], "percent_of_stacks_with_a_gap": 100.0, "channel_gap_ev": 3.154, "values": {"electron_barrier_ev": 1.135, "hole_barrier_ev": 0.019, "insulator_gap_ev": 4.308, "density_g_cm3": 7.795, "optical_permittivity": 3.911}, "standard_errors_of_sampling": {"electron_barrier_ev": 0.092, "hole_barrier_ev": 0.13, "insulator_gap_ev": 0.068, "density_g_cm3": 0.04, "optical_permittivity": 0.023}, "partly_crystallised_but_counted_with_the_rest": {"stacks": "2 of 10", "cells_of_the_glass": "0 of 6"}, "definitions": "The barrier for holes is the channel's valence edge less the insulator's, and that for electrons is the insulator's conduction edge less the channel's. By our own rule, the glass's valence edge passes over one filled level for every 20 anions, which in oxides usually puts it 0.2 to 0.7 eV under the highest, and with nitrogen can put it further. Its conduction edge passes over up to as many empty levels that are spread over fewer than ten atoms.", "run_times": ["r²SCAN and HSE06 on the channel's crystal in our DFT code (4 atoms): 11 s on 16 vCPUs (Intel Xeon).", "melt, quench and vibrations of the glass with PET-MAD, 6 runs (97 atoms): 1,347 to 1,767 s each on 4 vCPUs (AMD EPYC).", "r²SCAN relaxation of the glass in our DFT code, 6 runs (97 atoms): 278 to 1,347 s each on 16 vCPUs (Intel Xeon).", "levels of the glass in our DFT code, once with HSE06 and twice with dielectric-dependent PBE0, 6 runs (97 atoms): 680 to 1,071 s each on 16 vCPUs (Intel Xeon).", "melt and quench of the insulator on the channel with PET-MAD, 10 runs (281 atoms): 1,220 to 1,820 s each on 16 vCPUs (AMD EPYC).", "r²SCAN relaxation of the stack in our DFT code, 10 runs (371 atoms): 528 to 1,780 s each on 16 vCPUs (Intel Xeon)."]}